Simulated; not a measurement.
{"formula": "MnCoGe", "space_group": "P4/nmm", "property": "magnetic ground state among collinear orders", "method": {"name": "r²SCAN", "program": "dft", "known_error": "On metals of V to Ni other than oxides and halides in our tests, it told rightly whether a magnet has a net moment or is an antiferromagnet in 82 of 96, made strong magnets' net moments 14% too large on average, and gave moments to 13 of 22 that have no magnetic order. Its competing phases and elements may have used any of our builds. Put on one zero, their energies agreed within 0.13 meV per atom in nine of ten, but about one magnetic run in fifty ended in another state."}, "notes": ["The moments are spins alone, and a site's is that within a sphere whose radius is about 0.4 of its atom's shortest bond.", "r²SCAN puts the magnetic metals Cr, Fe and Co too low in energy beside many of their compounds, so one that has been made can seem unstable, most of all where that element is among its competing phases.", "Plain r²SCAN's moments in the antiferromagnetic metals that we tested were about right where the measured ones are large, but 1 to 2 μB too high where those are about 2 μB or less. Plain r²SCAN also gives moments, small or large, to many metals that have no magnetic order.", "r²SCAN's large moments on Mn made several metals' volumes over 5% too large in our tests."], "caution": "Some of these results are doubtful; see the notes after them.", "structure": {"origin_choice": 2, "cell": {"a": 3.738, "c": 5.885}, "sites": [["Mn", "2c", 0.25, 0.25, 0.3144], ["Co", "2a", 0.75, 0.25, 0], ["Ge", "2c", 0.25, 0.25, 0.7561]], "relaxed_in": "r²SCAN", "starting_structure": "a calculated one from the Alexandria database"}, "values": {"magnetic_order": "antiferromagnetic", "kind_of_order_is_decided_in_this_method": true, "net_moment_μB_per_formula_unit": 0.0, "site_moments_μB": {"Mn": [3.77, -3.77], "Co": [0.47, -0.47], "Ge": [0.04, -0.04]}, "list_of_orders": [{"order": "the ground state's order (spins opposed in all of the Mn–Mn pairs at 3.49 Å, none at 4.47 Å and all at 5.86 Å)", "energy_meV_per_magnetic_atom": -41}, {"order": "parallel spins", "energy_meV_per_magnetic_atom": 0}, {"order": "spins opposed in half of the Mn–Mn pairs at 3.49 Å, half at 4.47 Å and all at 5.86 Å", "energy_meV_per_magnetic_atom": 86}, {"order": "spins opposed in half of the Mn–Mn pairs at 3.49 Å, half at 4.47 Å and none at 5.86 Å", "energy_meV_per_magnetic_atom": 87}]}, "measured": ["Measured on MnCoGe (TiNiSi type, Pnma): saturation moment per atom 1.38 μB (approximate).", "Measured on MnCoGe (Pnma): saturation moment per atom 1.387 μB (polycrystal, 5 K, SQUID magnetometry).", "Measured on MnCoGe (TiNiSi type, Pnma): saturation moment per atom 1.29 μB."], "ground_state": {"method": "r²SCAN", "program": "dft", "energy_above_hull_meV_per_atom": 45}, "notes_on_the_results": {"notes": ["By their coarse meshes of k-points, the list's energies can be several meV off.", "The crystal lies 45 meV per atom above another structure of this formula, one built by analogy with a form of MnRhGe, in space group Ima2.", "Another structure of this formula, one from the Materials Project in space group Pnma, lies 24 meV per atom below the crystal.", "Spins are opposed in all of the Mn–Mn pairs at 3.43 Å and in none at 3.74 Å. The spins form (001) layers 2.2 to 3.7 Å apart, two up and two down.", "This is the lowest state found from 14 collinear starts. The list's distances and energies, per Mn, are from rougher runs with fewer k-points, on the structure relaxed from parallel spins. With the two compared states relaxed and with the full k-points, this state lies 45 meV per Mn below parallel spins. The list leaves out further states, from +145 up."]}}